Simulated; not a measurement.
{"formula": "Au3In2Bi2", "space_group": "C2/m", "property": "orbital make-up of the electronic states", "method": {"name": "r²SCAN+rVV10, with Löwdin's projections of the states", "program": "our DFT code", "known_error": "In our tests on 61 crystals, our DFT code and VASP agreed within 0.05 eV on a centre and 1 point on a share nine times in ten, but another choice of orbitals often changes a share by 10 to 60% of itself, and typically moves a centre by 0.1 eV, or by 0.3 for an early metal's d and 0.7 for a metal's p."}, "notes": ["Our DFT code projects the states on free atoms' orbitals, made orthogonal by Löwdin's method, and our own script averages over energy, so counts and shares are approximate.", "A shell's centre is the mean energy of the middle 80% of its filled states, over all its element's atoms, and its marks are the means around their 10% and 90% points. Its count includes its share of the bonds, so a formally empty shell has one too.", "Energies are from the Fermi level, and states are counted down to −12 eV, or −17 for In 5s, In 5p, Bi 6s and Bi 6p. A shell may have gaps between its marks, so its centre is a mean and needn't be a level. Weight in a distant band can pull a mark far out, and the centre too.", "Densities of states are of both spins, and are converged to about 5%, except beside narrow peaks and in dips. Those at the Fermi level are averaged over about 0.1 eV, so beside a steep edge they take in its tail.", "The rest of the states lies in shells that aren't named, such as most elements' outer s, or in no orbital, as between the atoms. Most metals' empty p shells aren't projected on, so their neighbours' counts and shares take in part of that weight.", "These states are calculated without spin–orbit coupling, which would split Au 5d, Bi 6p and In 5p."], "caution": "The crystal's structure or ground state is in some doubt; see the notes after the results.", "values": {"filled_shells": {"Au 5d": {"electrons_per_atom": 9.6, "centre_eV": -4.92, "lower_mark_eV": -6.1, "upper_mark_eV": -3.6}, "In 5s": {"electrons_per_atom": 1.5, "centre_eV": -4.96, "lower_mark_eV": -7.8, "upper_mark_eV": -1.0}, "In 5p": {"electrons_per_atom": 1.9, "centre_eV": -3.7, "lower_mark_eV": null, "upper_mark_eV": -0.6}, "Bi 6s": {"electrons_per_atom": 1.9, "centre_eV": -10.99, "lower_mark_eV": -12.2, "upper_mark_eV": -4.3}, "Bi 6p": {"electrons_per_atom": 3.1, "centre_eV": -3.19, "lower_mark_eV": -6.5, "upper_mark_eV": -0.6}}, "states_at_the_fermi_level_per_eV_per_atom": 0.37, "mean_states_per_eV_per_atom_in_ranges_from_the_fermi_level": {"−1.5 to 0 eV": 0.41, "−0.3 to 0 eV": 0.36, "0 to 0.3 eV": 0.38, "0 to 1.5 eV": 0.42}, "shares_at_the_fermi_level_percent": {"Bi 6p": 38, "In 5p": 28, "In 5s": 10, "Au 5d": 9, "Bi 6s": 3, "the rest": 12}, "states_at_the_fermi_level_per_eV_per_atom_of_its_element": {"Au 5d": 0.08, "In 5s": 0.12, "In 5p": 0.36, "Bi 6s": 0.032, "Bi 6p": 0.49}}, "structure": {"cell": {"a": 14.245, "b": 4.186, "c": 5.78, "beta": 91.75}, "sites": [["Au", "2a", 0, 0, 0], ["Au", "4i", 0.254, 0, 0.8385], ["In", "4i", 0.4001, 0, 0.204], ["Bi", "4i", 0.1387, 0, 0.3669]], "relaxed_in": "r²SCAN+rVV10", "starting_structure": "a calculated one from the Alexandria database"}, "ground_state": {"method": "r²SCAN+rVV10", "program": "our DFT code", "energy_above_hull_meV_per_atom": 108, "magnetic_order": "none"}, "notes_on_the_results": {"notes": ["Part of In 5p lies far down, among the s bands, which pull its lower mark down to −9.4 eV, so that isn't given as a value.", "Within 1.5 eV of the Fermi level the density of states, per eV and atom and averaged over about 0.1 eV, is highest (0.50) at +0.95 eV. Within 1.5 eV of the Fermi level it is lowest (0.34) at −0.25 eV.", "The remaining notes are on the crystal's structure and ground state.", "Started from a learned potential's guess instead, DFT relaxes the crystal into another form, with space group C2/m and 25.19 Å³ per atom, which is 4 meV per atom lower."]}, "run_times": {"this_property": ["Our DFT code, r²SCAN+rVV10 single point with density of states (7 atoms, 486 k-points, 3,072-point k-mesh for the density of states): 40 s on 16 vCPUs (AMD EPYC)."]}}